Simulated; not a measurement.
{"title": "Next cycle's ligand exchange, on α-cristobalite SiO₂(101) with 4.9 single silanols per nm²: first SiCl₄ binds at O–H and loses Cl as HCl; then H₂O replaces the grafted group's Cl with OH, releasing HCl (three times); and in this step ZrCl₄ binds at the grafted group's O–H and loses Cl as HCl", "sort": "next cycle's ligand exchange", "process": "Steps of this sort occur in a precursor's half-cycle of atomic layer deposition. These molecules and this surface are one of many combinations that were calculated for comparison, and need not be a working process.", "equation": "Si–O–H* + ZrCl₄ → Si–O–ZrCl₃* + HCl", "notation": "A star marks what is bound to the surface. The atoms before a grafted atom count the surface's hydrogens that its ligands have taken, and it may be bonded to more.", "surface": "α-cristobalite SiO₂(101) with 4.9 single silanols per nm², carrying the product of O–H* + SiCl₄ → O–SiCl₃* + HCl, and then of O–SiCl₃* + H₂O → O–SiCl₂(OH)* + HCl, and then of O–SiCl₂(OH)* + H₂O → O–SiCl(OH)₂* + HCl, and then of O–SiCl(OH)₂* + H₂O → O–Si(OH)₃* + HCl. Its Si atom is bonded to one O of the face's own", "molecules": ["SiCl₄, silicon tetrachloride", "H₂O, water", "ZrCl₄, zirconium tetrachloride", "HCl, hydrogen chloride"], "series": [{"series": "on α-cristobalite SiO₂(101) with 4.9 single silanols per nm²: first SiCl₄ binds at O–H and loses Cl as HCl; then H₂O replaces the grafted group's Cl with OH, releasing HCl (three times); and in this step MCl₄ binds at the grafted group's O–H and loses Cl as HCl", "what_changes": "the central atom M", "here": "Zr"}, {"series": "on α-cristobalite SiO₂(101) with 4.9 single silanols per nm²: first SiCl₄ binds at O–H and loses Cl as HCl; then H₂O replaces the grafted group's Cl with OH, releasing HCl (three times); and in this step ZrL₄ binds at the grafted group's O–H and loses L as HL", "what_changes": "the ligand L", "here": "Cl"}, {"series": "on α-cristobalite SiO₂(101) with 4.9 single silanols per nm², at a grafted M–OH: ZrCl₄ binds at O–H and loses Cl as HCl", "what_changes": "the hydroxide or amide that is grafted beneath", "here": "Si(OH)₃"}], "method": {"slab": "The slab was cut from the bulk crystal, with two sheets of tetrahedra. Its lowest layers are held at the bulk's places, and their cut bonds are capped with H. Its top was annealed with the learned potential PET-MAD-S 1.6, and r²SCAN+rVV10 then chose among several forms. The cell has r²SCAN+rVV10's own lattice constants. For this record DFT relaxed all but the 40 held atoms of the slab's 118 (Si₃₃H₁₈O₆₇), in a periodic cell of 12.86 by 12.86 Å at 99° (1.63 nm²) that is 25 Å high. Any DFT that went into making the slab beforehand, as for its lattice constants, was done in our DFT code, another plane-wave PAW code.", "dft": "Plane-wave PAW DFT in VASP 6.6.1, with a cutoff of 500 eV, the Γ point alone, Gaussian smearing of 0.01 eV and a dipole correction. Each gas is one molecule in a box, at the same cutoff. The PAW datasets are VASP's Cl_h, H_GW, O_GW_new, Si and Zr_sv_GW, whose projectors are applied in real space on slabs. Structures were converged on r²SCAN+rVV10's own forces, to 0.03 eV/Å unless a doubt says otherwise, by our optimiser, in which a learned potential only chooses the next point. Each energy is then a single point from a fresh start, with its total moment held at a whole number. Where a closed shell on a slab had orbitals that polarise easily, or a narrow gap, a start with opposed moments was tried too, and a triplet if that won, if the gap was narrow or, in r²SCAN+rVV10, if one atom had filled and empty levels close together. A molecule with a small gap was tried at other total moments. Other methods began from r²SCAN+rVV10's moments, and on a slab kept an open shell's total. The lowest state is given, and that search can miss a lower one. The values in HSE06-D3(BJ), rev-vdW-DF2 and RPBE are such single points on r²SCAN+rVV10's structures, and not those methods' own minima or saddles. RPBE has no dispersion term, so can put a state that dispersion binds, as it does a large adsorbed molecule, far too high. Short launches in RPBE start each run, seed its spins, and print the charges of r²SCAN+rVV10's orbitals, which they then hold still. Their energies and forces, of which VASP can warn, aren't used.", "search": "Paths were searched with the potential PET-MAD (PET-MAD-S 1.6, learned from r²SCAN without spin), with D3(BJ) added. From 8 choices of reacting atoms it relaxed 224 poses with the bonds half made, tried to climb from 32 of them to saddles, and drove the bonds from 20 other starts, and found 37 paths, repeats included. The choices were of these sorts: at an OH bonded to one Si, with that group's own hydrogen; at an OH bonded to one Si, with the proton of a neighbour, an OH bonded to one Si. A second learned potential made 175 further searches for saddles and relaxed 200 poses of the adsorbed gas. 6 of the lowest paths were then tried in DFT. The record gives one that runs downhill from the gas if there is one, and otherwise the lowest, preferring those without side reactions. Each saddle has a negative curvature in DFT, and was followed down on both sides. A lower path, or another reaction altogether, may exist. Any barrier between the gas and the path's start wasn't searched for in DFT.", "clusters": "A value “on a cluster” is the slab's in HSE06-D3(BJ), plus the named method's less HSE06-D3(BJ)'s on H12Cl4O4Si3Zr, which is cut from each structure around the reacting atoms, with H on its 8 cut bonds. A gas is its own cluster. Those runs are PySCF's, all-electron and scalar-relativistic (X2C), with density fitting and no counterpoise correction. The functionals are in x2c-TZVPPall with added diffuse functions, and the VV10 and rVV10 terms are evaluated on densities that were converged without them. Whatever the cluster leaves out, such as most of a molecule's binding by dispersion, stays the hybrid's. As a test of the cut, the change from r²SCAN+rVV10 to HSE06-D3(BJ) in the barrier differs by 0.01 eV between cluster and slab, or 1% of that value. In six other cases, ωB97M-V's values on a cluster lay a mean 0.07 eV (6%) from its values on the whole slab in our DFT code, mostly binding more, and 0.19 eV (25%) for one adsorption.", "zero_point_terms": "They are harmonic, from the vibrations of 8 atoms at and around the reacting bonds, with all the others held. Each is for r²SCAN+rVV10's own states, and needn't suit a method whose value is between others. DFT's are from central differences of 0.03 Å, which soften the turning of an X–H, so that a free H₂'s or HF's reads up to about 200i cm⁻¹. "}, "known_errors": ["This sort of step missed our check against measurements. Against 4 measured apparent activation energies, of silanes with silica's OH and of water with Al–CH₃, with zero-point terms added, r²SCAN+rVV10 was off by 0.27 eV on average (31% of their mean size), and too low in 2. On the same structures the error was 0.26 eV (30%) in HSE06-D3(BJ), 0.28 eV (33%) in rev-vdW-DF2, 0.48 eV (56%) in RPBE. Of 5 differences over 0.3 eV between those cases, r²SCAN+rVV10 had the right sign in 3, and was off by 0.45 eV (55%) on average. One reference was measured in supercritical CO₂, and one is our slope through two measured rates. No barrier of a metal precursor, or on a nitride, was checked. As a rough test of energies, one molecule's ligand exchanges in r²SCAN+rVV10 released this share of a whole cycle's measured heat, which includes the film's condensation: 72% for Al₂O₃. These checks, and any counts of repeated searches, are from calculations in our DFT code, another code. On our DFT code's structures for 81 cases, VASP's barriers and energies differed from that code's by a mean 0.016 eV in r²SCAN+rVV10 (1.4% of their mean size), by 0.009 eV or less in HSE06-D3(BJ) and RPBE (under 1%), and by 0.031 eV in rev-vdW-DF2 (3%). In the 38 quickest of 64 cases that were repeated whole, r²SCAN+rVV10's values differed by a median 0.013 eV (1%). But three of those searches ended with another path or site, and had values up to fourfold, or 1.5 eV, apart.", "In 97 random steps of this kind, searched with one potential, a second search with twice the tries found a path more than 0.1 eV lower, or one with no barrier, in 16, where barriers averaged 0.9 eV. Three slower ones hadn't ended, and neither search can find a mechanism that wasn't among its routes.", "In our DFT code, a finer k-mesh moved barriers and reaction energies by under 0.01 eV on average (under 1%), and by 0.17 eV at most.", "Energies are electronic ones, extrapolated to no smearing, with no zero-point, thermal or entropy terms and no spin–orbit coupling. They hold for this slab and coverage, and the slab's size wasn't varied for this case."], "reacting_bonds": {"site_and_mechanism": "at an OH bonded to one Si, with that group's own hydrogen", "bonds_to_form": ["H113–Cl120", "Zr119–O111"], "bonds_to_break": ["O111–H113"], "bonds_free_to_break_or_stay": ["Zr119–Cl120"]}, "outcome": "One saddle was found on the path. The path's largest rise is from the adsorbed complex to the products apart.", "values": [{"quantity": "barrier", "definition": "The energy of the saddle less that of the adsorbed complex. The path itself starts 0.06 eV above the latter, and no barrier between those two was calculated.", "eV": {"r²SCAN+rVV10": 0.87, "HSE06-D3(BJ)": 0.89, "rev-vdW-DF2": 0.73, "RPBE": 0.5, "ωB97M-V on a cluster": 0.97}, "agreement": "The slab's 3 methods with dispersion span 0.16 eV, or 18% of r²SCAN+rVV10's value.", "zero_point_term_to_add_eV": {"r²SCAN+rVV10": -0.13}}, {"quantity": "saddle's energy from the gas", "definition": "The energy of the saddle less that of the reactants apart. It's negative where the saddle lies below the gas's level.", "eV": {"r²SCAN+rVV10": -0.59, "HSE06-D3(BJ)": -0.61, "rev-vdW-DF2": -0.49, "RPBE": 0.51, "ωB97M-V on a cluster": -0.69}, "agreement": "The slab's 3 methods with dispersion agree on the sign, and span 0.12 eV, or 20% of r²SCAN+rVV10's value. RPBE, without dispersion, has the opposite sign to r²SCAN+rVV10.", "zero_point_term_to_add_eV": {"r²SCAN+rVV10": -0.11}}, {"quantity": "reverse barrier", "definition": "The energy of the saddle less that of the path's end.", "eV": {"r²SCAN+rVV10": 0.33, "HSE06-D3(BJ)": 0.33, "rev-vdW-DF2": 0.26, "RPBE": 0.23, "ωB97M-V on a cluster": 0.38}, "agreement": "The slab's 3 methods with dispersion span 0.07 eV, or 21% of r²SCAN+rVV10's value.", "zero_point_term_to_add_eV": {"r²SCAN+rVV10": -0.05}}, {"quantity": "largest rise", "definition": "Each method's own largest rise from one state to a later one, between the reactants and the products, among the states that it calculated. In r²SCAN+rVV10 it's from the adsorbed complex to the products apart.", "eV": {"r²SCAN+rVV10": 0.91, "HSE06-D3(BJ)": 0.89, "rev-vdW-DF2": 0.75, "RPBE": 0.51, "ωB97M-V on a cluster": 0.97}, "agreement": "The slab's 3 methods with dispersion span 0.16 eV, or 18% of r²SCAN+rVV10's value.", "zero_point_term_to_add_eV": {"r²SCAN+rVV10": -0.15}}, {"quantity": "adsorption energy", "definition": "The energy of the adsorbed complex less that of the reactants apart. It's negative where the gas binds, before it reacts. Only places near the reacting sites were searched.", "eV": {"r²SCAN+rVV10": -1.46, "HSE06-D3(BJ)": -1.5, "rev-vdW-DF2": -1.22, "RPBE": 0.01, "ωB97M-V on a cluster": -1.66}, "agreement": "The slab's 3 methods with dispersion agree on the sign, and span 0.28 eV, or 19% of r²SCAN+rVV10's value.", "zero_point_term_to_add_eV": {"r²SCAN+rVV10": 0.02}}, {"quantity": "reaction energy", "definition": "The energy of the products apart less that of the reactants apart. It's negative where the step releases energy. The surface after was relaxed from this path's end, and may not be in its lowest form.", "eV": {"r²SCAN+rVV10": -0.55, "HSE06-D3(BJ)": -0.65, "rev-vdW-DF2": -0.47, "RPBE": 0.12, "ωB97M-V on a cluster": -0.78}, "agreement": "The slab's 3 methods with dispersion agree on the sign, and span 0.18 eV, or 33% of r²SCAN+rVV10's value. RPBE, without dispersion, has the opposite sign to r²SCAN+rVV10.", "zero_point_term_to_add_eV": {"r²SCAN+rVV10": -0.13}}, {"quantity": "reaction energy before anything leaves", "definition": "The energy of the path's end less that of the reactants apart.", "eV": {"r²SCAN+rVV10": -0.92, "HSE06-D3(BJ)": -0.94, "rev-vdW-DF2": -0.76, "RPBE": 0.28, "ωB97M-V on a cluster": -1.07}, "agreement": "The slab's 3 methods with dispersion agree on the sign, and span 0.18 eV, or 20% of r²SCAN+rVV10's value. RPBE, without dispersion, has the opposite sign to r²SCAN+rVV10.", "zero_point_term_to_add_eV": {"r²SCAN+rVV10": -0.06}}, {"quantity": "desorption energy of what leaves", "definition": "The energy of the products apart less that of the path's end. It includes the surface's relaxation afterwards, and no barrier to it was searched for.", "eV": {"r²SCAN+rVV10": 0.37, "HSE06-D3(BJ)": 0.29, "rev-vdW-DF2": 0.28, "RPBE": -0.16, "ωB97M-V on a cluster": 0.29}, "agreement": "The slab's 3 methods with dispersion agree on the sign, and span 0.09 eV, or 24% of r²SCAN+rVV10's value. RPBE, without dispersion, has the opposite sign to r²SCAN+rVV10.", "zero_point_term_to_add_eV": {"r²SCAN+rVV10": -0.06}}], "rate_constants": {"about": "log₁₀ of rates in s⁻¹ over one saddle at one site, by harmonic transition-state theory. Each takes its method's energies, and r²SCAN+rVV10's quantum vibrations of the atoms that the zero-point terms cover, with those under 50 cm⁻¹ raised to that. The spread is that of the methods with dispersion. It isn't the whole error, since tunnelling, other paths, anharmonic motion and the other atoms' entropy are left out. None is given where a barrier is too low for the theory, or from a molecule that the method binds by under 3kT. They haven't been checked against measurements, and aren't rates of growth or etching.", "tables": [{"of": "From the adsorbed complex over the saddle. The molecule can desorb instead, so this doesn't rank gases by how readily they react.", "rates": [{"celsius": 100, "log10_per_second": {"r²SCAN+rVV10": 2.9, "HSE06-D3(BJ)": 2.5, "rev-vdW-DF2": 4.8, "RPBE": null, "ωB97M-V on a cluster": 1.5}, "spread_in_decades": 3.3}, {"celsius": 200, "log10_per_second": {"r²SCAN+rVV10": 5.0, "HSE06-D3(BJ)": 4.7, "rev-vdW-DF2": 6.5, "RPBE": null, "ωB97M-V on a cluster": 4.0}, "spread_in_decades": 2.5}, {"celsius": 300, "log10_per_second": {"r²SCAN+rVV10": 6.4, "HSE06-D3(BJ)": 6.2, "rev-vdW-DF2": 7.7, "RPBE": null, "ωB97M-V on a cluster": 5.6}, "spread_in_decades": 2.1}, {"celsius": 400, "log10_per_second": {"r²SCAN+rVV10": 7.4, "HSE06-D3(BJ)": 7.2, "rev-vdW-DF2": 8.5, "RPBE": null, "ωB97M-V on a cluster": 6.7}, "spread_in_decades": 1.8}]}, {"of": "Backwards from the path's end over the saddle. The molecule can desorb instead, so this doesn't rank gases by how readily they react.", "rates": [{"celsius": 100, "log10_per_second": {"r²SCAN+rVV10": 9.0, "HSE06-D3(BJ)": 8.9, "rev-vdW-DF2": 9.9, "RPBE": null, "ωB97M-V on a cluster": 8.3}, "spread_in_decades": 1.6}, {"celsius": 200, "log10_per_second": {"r²SCAN+rVV10": 9.8, "HSE06-D3(BJ)": 9.8, "rev-vdW-DF2": 10.5, "RPBE": null, "ωB97M-V on a cluster": 9.3}, "spread_in_decades": 1.2}, {"celsius": 300, "log10_per_second": {"r²SCAN+rVV10": 10.4, "HSE06-D3(BJ)": 10.3, "rev-vdW-DF2": 11.0, "RPBE": null, "ωB97M-V on a cluster": 9.9}, "spread_in_decades": 1.1}, {"celsius": 400, "log10_per_second": {"r²SCAN+rVV10": 10.8, "HSE06-D3(BJ)": 10.7, "rev-vdW-DF2": 11.3, "RPBE": null, "ωB97M-V on a cluster": 10.4}, "spread_in_decades": 0.9}]}]}, "notes": ["A separate search over sites and conformers found no product of this equation alone that lies more than 0.05 eV below this path's.", "HSE06-D3(BJ)'s exact exchange is on VASP's coarser grid (PRECFOCK = Fast). "], "states": {"about": "All of these are r²SCAN+rVV10's, unless a key names another method. An atom's number is its place in the cell, and a bonded neighbour is any atom within about 1.3 times the sum of the covalent radii, which at a saddle can be a mere contact. Energies count from the surface before the step, with any arriving gas far away. An imaginary wavenumber is from DFT's curvature along a direction that the optimiser's model gave, so its size is roughly a lower limit. Stiff vibrations are the harmonic ones above 1300 cm⁻¹, of the atoms around the reacting bonds alone. A slab's gap and edges are those of the whole thin slab at its k-points, surface states and underside included, so they aren't the material's own. Where a molecule has no bound empty level, its LUMO is a state of its box. The dipole is the whole cell's, and is positive where its positive end is on top. Bader's charges are from VASP's smooth valence density, in basins that critic2 found, and in tests lay up to 0.23 e from those of our DFT code (about 6% of Si's, and 10% of H's). ", "in_order": [{"state": "the surface before the step", "is": "a minimum", "lengths_Å": {"O111–H113": 0.97}, "stiff_vibrations_per_cm": [3554], "bonded_neighbours_Å": {"O111": "H113 0.97, Si110 1.64", "H113": "O111 0.97"}, "bader_charges_e": {"O111": -1.5, "H113": 0.69}, "gap_eV": {"r²SCAN+rVV10": 6.56, "HSE06-D3(BJ)": 7.65}, "band_edges_from_the_vacuum_eV": {"r²SCAN+rVV10": {"highest_filled": -7.95, "lowest_empty": -1.39}, "HSE06-D3(BJ)": {"highest_filled": -8.89, "lowest_empty": -1.24}}, "dipole_e_Å": 0.06}, {"state": "the arriving gas", "is": "a molecule of ZrCl₄", "lengths_Å": {"Zr119–Cl120": 2.32}, "bonded_neighbours_Å": {"Zr119": "Cl122 2.32, Cl121 2.32, Cl120 2.32, Cl123 2.32", "Cl120": "Zr119 2.32"}, "bader_charges_e": {"Zr119": 2.34, "Cl120": -0.58}, "homo_lumo_gap_eV": {"r²SCAN+rVV10": 5.3, "HSE06-D3(BJ)": 6.2}}, {"state": "the adsorbed complex", "is": "a minimum off the path, the lowest that was found with the gas whole, which may lie at another site", "energy_eV": -1.46, "lengths_Å": {"Zr119–Cl120": 2.4, "Zr119–O114": 2.27, "Zr119–O100": 2.38}, "stiff_vibrations_per_cm": [3541], "bonded_neighbours_Å": {"O100": "H115 0.97, Si76 1.67, Zr119 2.38", "O114": "H116 1.01, Si110 1.67, Zr119 2.27", "Zr119": "O114 2.27, O100 2.38, Cl122 2.36, Cl123 2.36, Cl120 2.40, Cl121 2.46", "Cl120": "Zr119 2.40"}, "bader_charges_e": {"O100": -1.49, "O114": -1.52, "Zr119": 2.48, "Cl120": -0.65, "sum over the atoms from the gas": -0.06}, "gap_eV": {"r²SCAN+rVV10": 4.54, "HSE06-D3(BJ)": 5.47}, "dipole_e_Å": -0.67, "other_bonds_since_the_reactants": "O100–Zr119 and O114–Zr119 formed"}, {"state": "the path's start", "is": "a minimum", "energy_eV": -1.4, "lengths_Å": {"H113–Cl120": 3.45, "Zr119–O111": 2.42, "O111–H113": 0.97, "Zr119–Cl120": 2.42}, "other_bonds_since_the_reactants": "O103–Zr119 formed"}, {"state": "the saddle", "is": "a saddle", "energy_eV": -0.59, "lengths_Å": {"H113–Cl120": 1.37, "Zr119–O111": 2.05, "O111–H113": 1.55, "Zr119–Cl120": 2.79}, "angles_deg": {"O111–H113–Cl120": 145, "Zr119–Cl120–H113": 62, "H113–O111–Zr119": 85, "Cl120–Zr119–O111": 68}, "imaginary_wavenumber_per_cm": 223, "stiff_vibrations_per_cm": [1914], "bonded_neighbours_Å": {"O111": "Si110 1.63, Zr119 2.05", "H113": "Cl120 1.37", "Zr119": "O111 2.05, O103 2.40, Cl123 2.34, Cl121 2.38, Cl122 2.39, Cl120 2.79", "Cl120": "H113 1.37, Zr119 2.79"}, "bader_charges_e": {"O111": -1.46, "H113": 0.44, "Zr119": 2.49, "Cl120": -0.45}, "gap_eV": {"r²SCAN+rVV10": 4.46, "HSE06-D3(BJ)": 5.42}, "dipole_e_Å": -0.47, "other_bonds_since_the_reactants": "O103–Zr119 formed"}, {"state": "the path's end", "is": "a minimum", "energy_eV": -0.92, "lengths_Å": {"H113–Cl120": 1.34, "Zr119–O111": 1.97, "O111–H113": 2.68, "Zr119–Cl120": 2.84}, "stiff_vibrations_per_cm": [2152], "bonded_neighbours_Å": {"O111": "Si110 1.61, Zr119 1.97", "H113": "Cl120 1.34", "Zr119": "O111 1.97, O103 2.38, Cl123 2.35, Cl122 2.38, Cl121 2.44, Cl120 2.84", "Cl120": "H113 1.34, Zr119 2.84"}, "bader_charges_e": {"O111": -1.46, "H113": 0.43, "Zr119": 2.5, "Cl120": -0.44}, "gap_eV": {"r²SCAN+rVV10": 4.77, "HSE06-D3(BJ)": 5.73}, "dipole_e_Å": -0.4, "other_bonds_since_the_reactants": "O103–Zr119 formed"}, {"state": "the surface after the step", "is": "a minimum", "lengths_Å": {"Zr119–O111": 1.91}, "bonded_neighbours_Å": {"O111": "Si110 1.63, Zr119 1.91", "Zr119": "O111 1.91, O103 2.35, Cl123 2.35, Cl121 2.40, Cl122 2.43"}, "bader_charges_e": {"O111": -1.41, "Zr119": 2.49}, "gap_eV": {"r²SCAN+rVV10": 4.81, "HSE06-D3(BJ)": 5.74}, "band_edges_from_the_vacuum_eV": {"r²SCAN+rVV10": {"highest_filled": -7.97, "lowest_empty": -3.16}, "HSE06-D3(BJ)": {"highest_filled": -8.6, "lowest_empty": -2.86}}, "dipole_e_Å": -0.45, "other_bonds_since_the_reactants": "O103–Zr119 formed"}, {"state": "the leaving gas", "is": "a molecule of HCl", "lengths_Å": {"H113–Cl120": 1.28}, "stiff_vibrations_per_cm": [2979], "bonded_neighbours_Å": {"H113": "Cl120 1.28", "Cl120": "H113 1.28"}, "bader_charges_e": {"H113": 0.3, "Cl120": -0.3}, "homo_lumo_gap_eV": {"r²SCAN+rVV10": 7.79, "HSE06-D3(BJ)": 8.3}}]}, "structures": {"about": "Positions in Å of the reacting groups and the atoms that hold them, with the vacuum along +z. The slab is periodic in its plane, so two bonded atoms may be printed a cell apart. The minima and saddles are r²SCAN+rVV10's.", "the path's start": "O103 4.82 11.37 14.16; Si110 0.68 11.50 15.23; O111 2.00 11.71 16.21; H113 1.79 11.81 17.16; Zr119 4.41 11.86 16.39; Cl120 4.20 9.45 16.44; Cl121 6.72 12.07 16.73; Cl122 4.07 14.08 15.43; Cl123 3.71 12.32 18.61", "the saddle": "O103 4.77 11.50 14.22; Si110 0.90 11.56 15.27; O111 2.35 11.73 15.99; H113 2.85 10.33 16.43; Zr119 4.26 12.34 16.41; Cl120 3.94 9.60 16.81; Cl121 6.58 11.87 16.72; Cl122 4.29 14.48 15.35; Cl123 3.79 12.99 18.61", "the path's end": "O103 4.91 11.68 14.28; Si110 1.02 11.85 15.26; O111 2.44 12.54 15.54; H113 2.23 10.19 16.81; Zr119 4.24 12.69 16.32; Cl120 3.55 10.01 16.96; Cl121 6.44 11.73 16.78; Cl122 4.68 14.83 15.37; Cl123 3.64 13.32 18.51"}, "run_times": ["search for the lowest product with the learned potential PET-MAD and D3(BJ), 5 runs (117 to 123 atoms): 488 to 731 s each on 16 vCPUs (AMD EPYC, Intel Xeon).", "first guesses at the step's saddles with the learned potential PET-MAD and D3(BJ), 5 runs (117 to 123 atoms): 257 to 568 s each on 16 vCPUs (AMD EPYC, Intel Xeon).", "relaxations with a learned potential, and not DFT, 6 runs (115 to 123 atoms): 32 to 57 s each on one shared H100.", "checks of the proposed structures with the learned potential PET-MAD and D3(BJ), 6 runs (117 to 123 atoms): 29 to 440 s each on 8 vCPUs (AMD EPYC, Intel Xeon).", "search for the step's paths with the learned potential PET-MAD and D3(BJ) (123 atoms): 4,974 s on 16 vCPUs (Intel Xeon).", "searches for saddles and their ends with a learned potential, and not DFT, 3 runs (123 atoms): 37 to 415 s each on one shared H100.", "single points of a molecule or a capped cluster in HSE06-D3(BJ), ωB97M-V, r²SCAN+rVV10, in a triple-zeta basis, in PySCF, 3 runs (2 to 19 atoms): 8 to 144 s each on 8 vCPUs (AMD EPYC, Intel Xeon).", "single points of a molecule or a capped cluster in HSE06-D3(BJ), ωB97M-V, r²SCAN+rVV10, in a triple-zeta basis, in PySCF, 4 runs (22 to 24 atoms): 202 to 390 s each on 16 vCPUs (AMD EPYC, Intel Xeon)."]}